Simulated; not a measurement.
{"formula": "ZrO2", "space_group": "P2_1/c", "property": "point defect", "of": {"defect": "interstitial Ti"}, "method": {"name": "HSE06 supercell at one k-point, with the atoms relaxed from where r²SCAN left them after a search in PBEsol, and corrected for its size, with r²SCAN's changes of energy in a larger supercell of 144 atoms", "program": "VASP 6.6.1, with our DFT code for the band gap and the permittivities, and pydefect 0.10.1 for the correction", "known_error": "Twelve levels of V to Ni in five semiconductors, none an oxide or halide, lay 0.2 eV too near the valence band on average and up to 0.75; those tests had no larger supercell and no relaxation in the hybrid. This method failed a later check on impurities of many sorts, though it would have passed without the cases in Ge. It missed 11 of 52 measured levels, and we allowed at most a fifth. With each missed one put at a band edge, it was off by 17% of the gap on average, and a guess of mid-gap by 24%. That leaves out 54 more, which it hadn't settled or hadn't been run for. Of the 33 in hosts other than Ge it missed 2, and was off by 9%, against that guess's 24%."}, "notes": ["Charges from +4 to −2 were calculated, in a supercell of 72 atoms whose images lie 9.6 Å apart. There, at one mean-value k-point, away from Γ, VASP relaxed 36 defect structures with PBEsol, and then, with r²SCAN, the best at each charge that the defect held. A relaxation stops, often at its first step in the second functional, once it is predicted to gain under 4 meV more in the first or 8 meV in the second, and that gain is counted. One that runs out of steps may have up to 50 meV left. The size correction (after Kumagai and Oba) uses a static permittivity of 17 to 23 by axis.", "Each charge's spin was chosen at a k-point that splits degenerate levels, and in PBEsol unless another came close there, so a higher one may be the true one. Only its likeliest places were calculated, so a lower one may have been missed. Only the nearest neighbours are listed, so longer bonds may be left out.", "The remaining notes are on the crystal's structure and ground state.", "The gap in r²SCAN is typically 20 to 30% too narrow, by our tests."], "caution": "Some of these results are doubtful; see the notes after them.", "structure": {"cell": {"a": 5.154, "b": 5.225, "c": 5.332, "beta": 99.41}, "sites": [["Zr", "4e", 0.2239, 0.0422, 0.2903], ["O", "4e", 0.0503, 0.7427, 0.5222], ["O", "4e", 0.4313, 0.1674, 0.6551]], "relaxed_in": "r²SCAN", "starting_structure": "a measured one from the Crystallography Open Database"}, "values": {"host_band_gap_eV": 5.26, "stable_charges": [4, 3, 2, 1, 0, -1, -2], "transition_levels": [{"charges": "+4/+3", "above_valence_band_eV": 2.42, "below_conduction_band_eV": 2.83}, {"charges": "+3/+2", "above_valence_band_eV": 3.17, "below_conduction_band_eV": 2.09}, {"charges": "+2/+1", "above_valence_band_eV": 4.05, "below_conduction_band_eV": 1.21}, {"charges": "+1/0", "above_valence_band_eV": 4.65, "below_conduction_band_eV": 0.61}, {"charges": "0/-1", "above_valence_band_eV": 4.74, "below_conduction_band_eV": 0.52}, {"charges": "-1/-2", "above_valence_band_eV": 5.14, "below_conduction_band_eV": 0.12}], "capture_of_a_carrier": {"charge_before": 4, "captures": "electron", "zero_phonon_line_eV": 2.83, "relaxation_energy_eV": 1.2, "mean_phonon_energy_meV": 72, "huang_rhys_factor": 16.7, "classical_barrier_to_nonradiative_capture_eV": 0.55, "emission_peak_if_radiative_eV": 1.63, "emission_width_at_300_K_eV": 0.74}}, "ground_state": {"method": "r²SCAN", "program": "our DFT code", "energy_above_hull_meV_per_atom": 0, "magnetic_order": "none"}, "notes_on_the_results": {"notes": ["VASP then relaxed the perfect cell and seven of the defect's structures in HSE06, on the same lattice. The perfect cell's atoms moved by up to 0.01 Å, which gained 0.03 eV, and the defect's structures were given the same moves beforehand. The valence-band top is the perfect cell's highest level, moved by r²SCAN's step from its k-point to the true top. The gap of 5.26 eV is HSE06's by our DFT code on r²SCAN's structure, plus the 0.05 eV by which relaxing widened it at the cell's k-point.", "With r²SCAN, VASP also relaxed the states that are stable or nearly so in a larger supercell, of 144 atoms whose images lie 12.5 Å apart, and corrected them likewise. That changed their energies by −0.12 eV at +4, −0.02 eV at +3, +0.01 eV at +2, −0.03 eV at +1, −0.07 eV at 0, −0.02 eV at −1 and +0.02 eV at −2. HSE06 wasn't run in that cell, and its energies at those charges are given the same changes.", "As the Fermi level rises through the gap, the defect's charge goes from +4 to +3, then +2, then +1, then 0, then −1, then −2. (+4/+3) lies 2.42 eV above the valence-band top and 2.83 eV below the conduction-band bottom. (+3/+2) lies 3.17 eV above the valence-band top and 2.09 eV below the conduction-band bottom. (+2/+1) lies 4.05 eV above the valence-band top and 1.21 eV below the conduction-band bottom. (+1/0) lies 4.65 eV above the valence-band top and 0.61 eV below the conduction-band bottom. (0/−1) lies 4.74 eV above the valence-band top and 0.52 eV below the conduction-band bottom. (−1/−2) lies 5.14 eV above the valence-band top and 0.12 eV below the conduction-band bottom.", "Counting from the valence-band top, the study from r²SCAN's energies, in HSE06's gap of 5.21 eV on r²SCAN's structure, has (+4/+3) at 2.50 eV; (+3/+2) at 3.10 eV; (+2/+1) at 3.93 eV; (+1/0) at 4.45 eV; (0/−1) at 4.63 eV; (−1/−2) at 4.96 eV.", "At a charge of +4, it has 5 O at 1.82 to 1.96 Å. At a charge of +3, with one unpaired electron and 76% of the atoms' spin on one Ti, it has 5 O at 1.93 to 2.05 Å. At a charge of +2, it has 5 O at 1.92 to 2.34 Å. At a charge of +1, with one unpaired electron and 78% of the atoms' spin on one Ti, it has 5 O at 2.02 to 2.38 Å. At a charge of 0, it has 5 O at 2.02 to 2.31 Å.", "The defect's own relaxation in HSE06 gained 0.03 eV at +4, 0.01 eV at +3, 0.01 eV at +2, 0.02 eV at +1, 0.03 eV at 0, 0.03 eV at −1 and 0.02 eV at −2.", "At a charge of +4 the defect can capture an electron from the conduction-band bottom, which frees 2.83 eV. The atoms then move, by 2.3 amu^½ Å in mass-weighted distance, and give 1.20 eV to phonons, so the emission peaks at 1.63 eV. Of that relaxation, 0.32 eV is the correction for the cell's size, mostly for the ions' polarisation beyond it. The motion and its forces are only those within the cell. By the forces that set off that motion, the phonons' mean energy is 72 meV, and so the Huang–Rhys factor is 17. That makes the band 0.69 eV wide at half its height in the cold, and 0.74 eV at 300 K. The two states' parabolas cross 0.55 eV up, which is the classical barrier to capture without light. Any error in HSE06's gap passes into these energies. Stiff modes rule the phonons' mean energy, so the Huang–Rhys factor is a lower bound. This isn't the light of a transition within Ti's own d or f shells, which wasn't calculated. In our one test, HSE06 put the emission of C in GaN 0.6 eV too low.", "Where Ti has a partly filled d or f shell, its levels are less sure, since its starting structures and spins come from semilocal functionals, and a hybrid too can misplace such a shell. That near the conduction-band bottom, and at so high a charge, (−1/−2) may not lie in the gap at all, given the error of the correction for the cell's size.", "In r²SCAN another spin lay about as low at a charge of 0. The hybrid may not have been run with that spin, so such a charge may be more stable than it seems here.", "The charge 0 is stable by only 0.04 eV, which is within this method's error, so it may not be stable at all. HSE06 often makes so wide a gap too narrow, by a few tenths of an eV or, in the widest, by over 2 eV, so levels may lie further from one edge or both than is given, and one just inside the true gap may be missed.", "The functionals r²SCAN and HSE06 agree that this defect can turn positive (a donor level) or negative (an acceptor level), and that it is stable at a charge of +4, +3, +2, +1, 0, −1 and −2. A level counts here however deep it is, and needn't dope the crystal. The defect has no settled list of charges in DD-RSH-CAM. Of the levels that can be compared, (−1/−2) differs most: r²SCAN, HSE06 and DD-RSH-CAM put it 95%, 98% and 94% of the way up their gaps, and differ by 4% of the gap. Levels that aren't settled in DD-RSH-CAM are left out of this comparison, and the functionals may differ more on those. These results aren't independent: each hybrid starts from r²SCAN's structures and spins and tries no other charge, and r²SCAN takes HSE06's band edges.", "Across a series of dopants between the atoms in this crystal, r²SCAN, HSE06 and DD-RSH-CAM mostly agree on the trend of the levels that all three give as values. Among 5 dopants, 18 pairs of those levels have the same charges and lie at least 5% of the gap apart in some functional, and all three put 17 of these pairs in the same order. That leaves out any level that one of them doesn't settle, on which they may agree less. On whether a dopant can turn positive, negative, both or neither anywhere in the gap, they agree for 6 of the 6 whose stable charges all three give."]}, "run_times": {"this_property": ["Our DFT code, r²SCAN single point (12 atoms, 72 k-points): 8 s on 4 vCPUs (AMD EPYC).", "Our DFT code, HSE06 single point with band energies (12 atoms, 40 k-points, bands at 5 k-points): 29 s on 16 vCPUs (AMD EPYC).", "Our DFT code, r²SCAN single point with band energies (12 atoms, 126 k-points, bands at 4 k-points): 7 s on 4 vCPUs (AMD EPYC).", "Our DFT code, r²SCAN DFPT Γ-point phonons, permittivity and Born charges with their ground state (12 atoms, 72 k-points, further k-points of its own for the field's response): 28 s on 16 vCPUs (Intel Xeon).", "pydefect, finite-size charge corrections, 49 runs: 2 to 4 s each on 4 vCPUs, summing to 1.9 min.", "Its runs, timed or not, include those on the perfect crystal, and the semilocal search for the defect's structures."]}}